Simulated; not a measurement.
{"formula": "CaMo2O4", "space_group": "Fd-3m", "property": "phonon spectrum", "method": {"name": "harmonic phonons by finite displacements in r²SCAN+U", "program": "The DFT code for the forces and phonopy 4.13 for the dynamical matrices, with our own scripts for the force constants, their interpolation and the sums", "known_error": "In our tests of r²SCAN on magnetic insulators, mostly with a U, the highest optical frequency at Γ, without any longitudinal shift, was typically 1% from the measured one and at worst 35% (17 crystals), and the entropy, which lacks the spins' part, up to 22% too low (4). Those tests had phonopy's usual interpolation, and not this one, which hasn't been tested against measurement. It's least sure for the softest sound waves, which it can make too stiff or too soft, and so for the displacements, above all in layers, chains or molecules."}, "notes": ["The force constants are from frozen waves at 4 distinct wavevectors, on a superlattice that is at least 12 Å across.", "Its magnetic state has less symmetry than its space group, as has any distortion that comes with it, which can split modes, and where it makes two kinds of one named point, the softer is listed.", "The LO–TO splitting is from Born charges and ε∞ found by perturbation theory with PBEsol+U, on the crystal as relaxed in PBEsol+U, with a U of 4.38 eV on Mo, so the longitudinal modes and the highest frequency are less sure than the rest.", "The optical frequencies at Γ are without the shift of the longitudinal modes.", "The sums over the modes are given whether or not the crystal survives to each temperature, and leave out anharmonicity, thermal expansion and the spins' part.", "An instability between the calculated wavevectors could be missed, as could a weak one to a uniform strain.", "The Debye temperature is that of a Debye spectrum with the same mean frequency, and can lie far from the usual one, which rests on the sound waves.", "The remaining notes are on the crystal's structure and ground state.", "The gap in r²SCAN+U may be too narrow, but a U on Mo or W can also open a gap in a crystal that is really a metal.", "r²SCAN+U can choose the wrong magnetic order, or give one to a crystal that really has none."], "caution": "The crystal's structure or ground state is in some doubt; see the notes after the results.", "structure": {"origin_choice": 2, "cell": {"a": 9.142}, "sites": [["Ca", "8a", 0.125, 0.125, 0.125], ["Mo", "16d", 0.5, 0.5, 0.5], ["O", "32e", 0.2656, 0.2656, 0.2656]], "relaxed_in": "r²SCAN+U (U = 2.7 eV on Mo)", "starting_structure": "a calculated one from the Materials Project"}, "values": {"has_imaginary_modes": false, "highest_frequency_cm-1": 615, "optical_frequencies_at_gamma_cm-1": [131, 131, 134, 135, 166, 166, 189, 208, 208, 212, 226, 276, 286, 286, 315, 379, 380, 381, 384, 384, 401, 411, 411, 412, 415, 415, 421, 427, 472, 472, 478, 501, 514, 514, 527, 531, 531, 537, 582], "highest_longitudinal_frequency_at_gamma_cm-1": 615, "frequencies_at_zone_boundary_cm-1": {"L": [61, 65, 98, 102, 118, 140, 162, 171, 174, 174, 198, 206, 228, 232, 236, 270, 277, 302, 358, 373, 380, 381, 383, 400, 405, 419, 424, 425, 426, 434, 458, 484, 486, 490, 501, 504, 525, 534, 538, 558, 592, 600], "X": [70, 73, 94, 121, 133, 155, 155, 182, 183, 183, 205, 207, 207, 224, 254, 254, 263, 268, 364, 364, 365, 377, 398, 398, 411, 411, 426, 426, 433, 436, 477, 477, 480, 488, 498, 508, 535, 546, 550, 550, 585, 585]}, "dispersion_cm-1": {"(ζ, 0, 0)": {"ζ = 0": [0, 0, 0, 131, 131, 134, 137, 166, 166, 189, 208, 208, 212, 226, 282, 286, 286, 315, 379, 380, 381, 384, 384, 404, 411, 411, 415, 415, 421, 427, 463, 472, 472, 478, 514, 514, 527, 531, 531, 537, 582, 612], "ζ = 1/2*": [52, 53, 107, 112, 116, 143, 160, 165, 166, 191, 195, 199, 202, 238, 261, 278, 280, 296, 369, 372, 373, 378, 383, 411, 413, 418, 420, 423, 424, 427, 464, 476, 479, 483, 507, 510, 530, 531, 541, 554, 578, 605], "ζ = 1": [70, 73, 94, 121, 133, 155, 155, 182, 183, 183, 205, 207, 207, 224, 254, 254, 263, 268, 364, 364, 365, 377, 398, 398, 411, 411, 426, 426, 433, 436, 477, 477, 480, 488, 498, 508, 535, 546, 550, 550, 585, 585]}, "(ζ, ζ, 0)": {"ζ = 0": [0, 0, 0, 131, 131, 134, 136, 166, 169, 189, 208, 208, 212, 226, 278, 286, 292, 315, 379, 380, 381, 384, 385, 403, 411, 411, 414, 415, 421, 427, 465, 472, 473, 478, 508, 514, 527, 530, 531, 537, 582, 614], "ζ = 1/2*": [56, 73, 108, 114, 129, 141, 147, 160, 165, 175, 197, 203, 227, 252, 255, 260, 265, 301, 359, 370, 377, 385, 389, 405, 408, 411, 419, 427, 428, 437, 463, 478, 486, 488, 500, 504, 529, 538, 541, 559, 580, 598], "ζ = 1": [79, 80, 97, 101, 131, 152, 155, 157, 170, 184, 206, 211, 212, 215, 261, 274, 277, 277, 362, 365, 369, 371, 393, 396, 408, 408, 431, 433, 434, 436, 477, 478, 484, 488, 492, 506, 534, 541, 552, 565, 576, 577]}, "(ζ, ζ, ζ)": {"ζ = 0": [0, 0, 0, 131, 131, 134, 135, 166, 170, 189, 208, 208, 212, 226, 277, 286, 294, 315, 379, 380, 381, 384, 385, 402, 411, 411, 414, 415, 421, 427, 466, 472, 474, 478, 506, 514, 527, 530, 531, 537, 582, 614], "ζ = 1/4*": [34, 36, 96, 123, 125, 128, 148, 166, 173, 181, 189, 198, 230, 232, 270, 277, 282, 309, 368, 373, 376, 383, 387, 407, 409, 415, 418, 422, 424, 427, 461, 477, 480, 485, 503, 509, 528, 532, 537, 546, 584, 609], "ζ = 1/2": [61, 65, 98, 102, 118, 140, 162, 171, 174, 174, 198, 206, 228, 232, 236, 270, 277, 302, 358, 373, 380, 381, 383, 400, 405, 419, 424, 425, 426, 434, 458, 484, 486, 490, 501, 504, 525, 534, 538, 558, 592, 600]}}, "density_of_states": {"bin_width_cm-1": 40, "percent_of_modes": [0, 3, 6, 9, 8, 6, 8, 3, 1, 11, 15, 5, 10, 8, 5, 1]}, "mean_frequency_cm-1": 340, "mean_frequency_by_element_cm-1": {"Ca": 234, "Mo": 213, "O": 431}, "debye_temperature_of_the_mean_frequency_K": 653, "widest_gap_cm-1": 39, "branch_groups": [{"branches": 18, "range_cm-1": [0, 315], "kinetic_energy_percent": {"Mo": 56, "Ca": 30, "O": 14}}, {"branches": 12, "range_cm-1": [354, 444], "kinetic_energy_percent": {"O": 88, "Mo": 12}}, {"branches": 6, "range_cm-1": [458, 514], "kinetic_energy_percent": {"O": 89}}, {"branches": 6, "range_cm-1": [525, 615], "kinetic_energy_percent": {"O": 94}}], "zero_point_energy_meV_per_atom": 63.3, "vibrational_free_energy_meV_per_atom": {"50 K": 63, "100 K": 62, "200 K": 53, "298 K": 37, "600 K": -49, "1000 K": -220}, "vibrational_entropy_J_per_K_mol_atoms": {"50 K": 1.2, "100 K": 4.5, "200 K": 12.2, "298 K": 19.3, "600 K": 34.5, "1000 K": 46.7}, "isochoric_heat_capacity_J_per_K_mol_atoms": {"50 K": 2.6, "100 K": 7.4, "200 K": 15.4, "298 K": 19.5, "600 K": 23.4, "1000 K": 24.4}, "isochoric_specific_heat_at_298_K_J_per_g_K": 0.462, "mean_on_site_force_constant_N_per_m": {"Ca": 154, "Mo": 338, "O": 188}, "rms_displacement_along_one_axis_at_298_K_Å": {"Ca": 0.086, "Mo": 0.073, "O": 0.087}, "rms_displacement_along_one_axis_at_0_K_Å": {"Ca": 0.047, "Mo": 0.034, "O": 0.055}}, "ground_state": {"method": "r²SCAN+U", "program": "dft", "energy_above_hull_meV_per_atom": 34, "magnetic_order": "antiferromagnetic"}, "notes_on_the_results": {"notes": ["For the interpolation, each force constant, apart from the dipoles' part, which is summed by Ewald's method, is shared among its pair's periodic images, with weights that fall as the seventh power of their distance, and the shares are then adjusted to meet Born and Huang's conditions of rotational invariance and zero stress. That leaves the modes at the superlattice's own wavevectors as they were calculated.", "The zone's boundary is listed only where a wave doubles the cell. The softest mode there has 69% of its kinetic energy on Mo and 24% on O, and moves the atoms mostly across the wavevector.", "The forces are those of its calculated antiferromagnetic order at 0 K.", "The dispersion's lines are in the reciprocal axes of the conventional cell, and run from Γ up to the wave that doubles the primitive cell. A point with * is interpolated, which is least sure for the lowest branches, and can make a real mode imaginary, or an imaginary one real. At ζ = 0 the longitudinal modes have their shift for that direction. The moments make some equivalent directions unlike. Each line is only one of those, and its indices don't say which.", "The remaining notes are on the crystal's structure and ground state.", "The crystal lies 34 meV per atom above another structure of this formula, one from the Materials Project in space group Pnma.", "In its magnetic order, a distortion strains the crystal by up to 2.2% and shifts atoms by up to 0.06 Å, which is averaged out in the structure that is given.", "A U works against bonds between atoms of Mo or W, and favours moments in their place: in our tests with r²SCAN, it removed the pairs of MoO₂'s measured structure, and took the real La₂Mo₂O₇ from 9 to 67 meV per atom above the hull. Here such atoms have moments and lie near enough to bond, so those moments, the structure and any gap may be false, and the crystal may seem more stable than it is."]}, "run_times": {"this_property": ["r²SCAN+U single point, 51 runs (spin-polarised): from 20 s (28 atoms, 64 k-points) to 88 s (56 atoms, 32 k-points) on 16 vCPUs, summing to 42 min.", "PBEsol+U single point, 2 runs (28 atoms, spin-polarised): 24 s (36 k-points) and 43 s (96 k-points) on 4 vCPUs (AMD EPYC).", "PBEsol+U relaxation (28 atoms, 36 k-points, spin-polarised, 6 steps): 14 s on 16 vCPUs (AMD EPYC).", "PBEsol+U single point with band energies, 3 runs (28 atoms, 96 k-points, spin-polarised): from 16 s (bands at 6 k-points) to 45 s (bands at 26 k-points) on 16 vCPUs, summing to 1.7 min.", "PBEsol+U DFPT permittivity and Born charges with their ground state (28 atoms, 36 k-points, 144-point k-mesh for the field's response in a reduced basis, spin-polarised): 3.8 min on 16 vCPUs (AMD EPYC).", "phonopy, phonon spectrum and thermal properties from given force constants (14 atoms): 5 s on 4 vCPUs (AMD EPYC).", "phonopy, phonon spectrum and thermal properties from given force constants (14 atoms): 32 s on 1 vCPU (Intel Xeon).", "phonopy, phonon density of states from given force constants (14 atoms): 13 s on 1 vCPU (Intel Xeon).", "phonopy, phonon dispersion from given force constants (14 atoms): 1 s on 1 vCPU (Intel Xeon).", "Together these used 13 vCPU-hours."]}}